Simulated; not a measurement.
{"formula": "Sc3Pd3Al2", "space_group": "P6_3/mcm", "property": "plasma frequency and Fermi velocity", "method": {"name": "r²SCAN", "program": "The DFT code and BoltzTraP2 26.3.1", "known_error": "In our tests on 28 metals, its plasma frequencies missed the measured ones by 13% in the median and were mostly too high, most of all in the magnets Fe and FeSn, at 1.7 and 2.6 times the measured."}, "notes": ["BoltzTraP2 interpolated the bands from 1098 irreducible k-points. The sums over the Fermi surface are at 300 K, without spin–orbit coupling. The plasma frequency is Drude's, unscreened. All electrons are taken to have one mean free path λ, which isn't calculated. Correlations that make electrons heavier are left out."], "structure": {"cell": {"a": 7.788, "c": 5.36}, "sites": [["Sc", "6g", 0.255, 0, 0.25], ["Pd", "6g", 0.5967, 0, 0.25], ["Al", "4d", "1/3", "2/3", 0]], "relaxed_in": "r²SCAN", "starting_structure": "a calculated one from the Alexandria database"}, "values": {"plasma_frequency_eV": 3.54, "rms_fermi_velocity_1e5_m_per_s": 3.67, "resistivity_times_mean_free_path_1e-16_ohm_m2": 16.0, "lowest_plasma_frequency_eV": 3.0, "highest_plasma_frequency_eV": 4.42, "resistivity_times_mean_free_path_along_best_axis_1e-16_ohm_m2": 10.4, "resistivity_times_mean_free_path_along_worst_axis_1e-16_ohm_m2": 21.9}, "ground_state": {"method": "r²SCAN", "program": "dft", "energy_above_hull_meV_per_atom": 44, "magnetic_order": "none"}, "notes_on_the_results": {"notes": ["The plasma frequency is 3.00 eV in the ab plane and 4.42 along c, with a root mean square of 3.54. On their own k-mesh, these sums have 0.63 states per eV and atom at the Fermi level.", "The resistivity times λ is 21.9 × 10⁻¹⁶ Ω m² in the ab plane and 10.4 along c, with a harmonic mean of 16.0."]}, "run_times": {"this_property": ["r²SCAN single point with band energies, 10 runs (16 atoms, 200 k-points): from 9 s (bands at 35 k-points) to 29 s (bands at 549 k-points) on 16 vCPUs, summing to 3.5 min.", "BoltzTraP2, band interpolation and Boltzmann transport, 5 runs (16 atoms, 9 bands): from 2 s (35 irreducible k-points) to 13 s (1,098 irreducible k-points) on 4 vCPUs (Intel Xeon), summing to 27 s.", "Together these used 58 vCPU-minutes."]}}